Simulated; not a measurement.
{"formula": "Y4Ga2Ge5", "space_group": "P2/m", "property": "relaxed structure and formation energy", "method": {"name": "r²SCAN", "program": "dft", "known_error": "On alloys and other crystals with few anions or none in our tests, it missed measured formation enthalpies by 0.05 eV per atom and volumes by 1.5% on average. Its competing phases and elements may have used any of our builds. Put on one zero, their energies agreed within 0.13 meV per atom in nine of ten, but about one magnetic run in fifty ended in another state."}, "notes": ["A learned potential took the relaxation's first steps, and DFT finished it. No distortion of lower symmetry was looked for, except any that an order of spins or orbitals brings, so the crystal may be unstable against one.", "The hull is built from a list of measured and predicted phases of these elements, in the same method. Most of those were relaxed by a learned potential and then loosely by DFT, which in a few left the potential's cell as it was.", "In our tests the cohesive energies of 22 transition metals missed by 0.4 eV per atom on average, and a compound carries its elements' errors in proportion.", "The states at the Fermi level are averaged over about 0.1 eV.", "A label such as Y1 counts that element's sites, in the structure's order.", "The formation energy is relative to hcp Y (ferromagnetic in r²SCAN, unlike the real metal; the moments lower that metal by about 40 meV per Y atom), α-Ga and diamond Ge.", "Our list of phases has no other structure of this formula, so none was compared."], "structure": {"cell": {"a": 6.913, "b": 4.177, "c": 8.085, "beta": 90.3}, "sites": [["Y", "2m", 0.2505, 0, 0.3793], ["Y", "2m", 0.2629, 0, 0.8706], ["Ga", "2n", 0.4108, 0.5, 0.6278], ["Ge", "1b", 0, 0.5, 0], ["Ge", "2n", 0.0544, 0.5, 0.6555], ["Ge", "2n", 0.3833, 0.5, 0.1207]], "relaxed_in": "r²SCAN", "before_relaxation": {"source": "a calculated one from the Alexandria database", "space_group": "P2/m", "cell": {"a": 6.942, "b": 4.184, "c": 8.154, "beta": 90.12}, "sites": [["Y", "2m", 0.2515, 0, 0.3803], ["Y", "2m", 0.2641, 0, 0.8711], ["Ga", "2n", 0.4092, 0.5, 0.628], ["Ge", "1b", 0, 0.5, 0], ["Ge", "2n", 0.0498, 0.5, 0.6582], ["Ge", "2n", 0.3804, 0.5, 0.1208]]}}, "values": {"formation_energy_eV_per_atom": -0.779, "energy_above_hull_meV_per_atom": 0, "cohesive_energy_eV_per_atom": 4.56, "band_gap_eV": 0.0, "states_at_fermi_level_per_eV_per_atom": 0.25, "unenhanced_sommerfeld_coefficient_mJ_per_K2_per_mol_of_atoms": 0.6, "density_g_per_cm3": 6.1, "volume_Å3_per_atom": 21.23, "magnetic_order": "none", "dimensions_of_bonding": 3, "is_polar": false, "nearest_neighbours_Å": {"Ga–Ga": 2.41, "Ga–Ge": 2.48, "Ge–Ge": 2.54, "Y–Ge": 2.96}, "neighbours": {"Y1": "6 Ge (2 at 2.98, 2 at 3.10 and 2 at 3.35 Å) and 4 Ga (2 at 3.10 and 2 at 3.14 Å)", "Y2": "8 Ge at 2.96 to 3.22 Å and 2 Ga at 3.05 Å", "Ga": "1 Ga at 2.41 Å, 2 Ge at 2.48 Å and 6 Y (2 at 3.05, 2 at 3.10 and 2 at 3.14 Å)", "Ge1": "4 Ge (2 at 2.81 and 2 at 2.82 Å) and 4 Y at 2.96 Å", "Ge2": "1 Ga at 2.48 Å, 2 Ge at 2.62 and 2.81 Å and 6 Y (2 at 2.98, 2 at 3.07 and 2 at 3.35 Å)", "Ge3": "1 Ga at 2.48 Å, 2 Ge at 2.54 and 2.82 Å and 6 Y (2 at 3.02, 2 at 3.10 and 2 at 3.22 Å)"}, "shortest_distances_of_other_pairs_Å": {"Y–Y": 3.88}, "lowest_mixture_of_other_formulas": [{"formula": "Y3Ge5", "space_group": "Fdd2", "share_of_atoms": 0.485, "formation_energy_eV_per_atom": -0.774, "structure_is_from": "the Materials Project"}, {"formula": "Y2Ga3Ge", "space_group": "Pmm2", "share_of_atoms": 0.364, "formation_energy_eV_per_atom": -0.758, "structure_is_from": "Alexandria"}, {"formula": "Y2Ge3", "space_group": "Fmmm", "share_of_atoms": 0.151, "formation_energy_eV_per_atom": -0.826, "structure_is_from": "our own calculations"}], "energy_above_that_mixture_meV_per_atom": -2}, "notes_on_the_results": {"notes": ["The relaxed crystal is itself among the listed phases, one from Alexandria.", "No lower state came from starting with parallel spins.", "Its electrons could fill whole bands, but these overlap the next by at least 1.30 eV."]}, "run_times": {"relaxation_and_ground_state": ["The learned potential PET-MAD, first guess at the structure, which DFT may not use (11 atoms): 16 s on 4 vCPUs (AMD EPYC).", "r²SCAN single point, 2 runs (11 atoms): 14 s (48 k-points, spin-polarised) and 14 s (144 k-points, light settings) on 4 vCPUs (AMD EPYC).", "r²SCAN single point, 3 runs (11 atoms): from 9 s (144 k-points, spin-polarised, light settings) to 15 s (360 k-points) on 16 vCPUs (AMD EPYC), summing to 34 s.", "r²SCAN relaxation (11 atoms, 168 k-points, 6 steps): 14 s on 16 vCPUs (AMD EPYC).", "r²SCAN single point with band energies (11 atoms, 192 k-points, bands at 274 k-points): 13 s on 16 vCPUs (AMD EPYC).", "Together these used 19 vCPU-minutes."]}}